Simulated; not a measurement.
{"formula": "PbLa3O6", "space_group": "R-3", "property": "refractive index and optical absorption", "method": {"name": "r²SCAN by independent particles, moved to HSE06's gap, without excitons, local fields, phonons or spin–orbit coupling", "program": "dft", "known_error": "In our tests on 54 crystals with direct gaps over 1.2 eV, it missed the refractive index measured below the gap by 3% on average, while Abbe numbers were about a quarter too high, and absorption near the edge was often only half the measured."}, "notes": ["If p, d or f levels of Pb form a band edge, spin–orbit coupling mixes them, which can brighten a weak or forbidden transition, though not one that parity forbids, and can shrink the spread between polarisations. r²SCAN misplaces the f levels of La, so the transitions from or to them are unreliable.", "The onsets share the error of HSE06's gap. In our tests on 150 semiconductors to which it gave 1 to 4 eV, HSE06 missed the measured gap by 0.3 eV on average, and was up to about 1 eV too narrow in ionic ones.", "The remaining notes are on the crystal's structure and ground state.", "The gap in r²SCAN is typically 20 to 30% too narrow, by our tests."], "values": {"refractive_index_at_long_wavelengths": 2.06, "electronic_permittivity": 4.25, "refractive_index_at_589_nm": 2.13, "refractive_index_at_589_nm_by_polarisation": {"across c": 2.14, "along c": 2.11}, "birefringence_at_long_wavelengths": 0.014, "birefringence_at_589_nm": 0.022, "abbe_number": 21, "onset_of_direct_absorption_at_1_per_μm_eV": 3.1, "onset_above_band_gap_eV": 0.18, "onset_of_direct_absorption_at_10_per_μm_eV": 4.16, "direct_absorption_at_589_nm_per_μm": 0, "efficiency_of_an_ideal_solar_cell_0.5_μm_thick_by_direct_absorption_percent": 1.6}, "structure": {"cell": {"a": 10.387, "c": 11.574}, "sites": [["Pb", "3a", 0, 0, 0], ["Pb", "3b", 0, 0, 0.5], ["La", "18f", 0.0403, 0.2673, 0.2042], ["O", "18f", 0.0288, 0.1808, 0.8836], ["O", "18f", 0.0354, 0.2384, 0.4054]], "relaxed_in": "r²SCAN", "starting_structure": "a calculated one from the Alexandria database"}, "ground_state": {"method": "r²SCAN", "program": "dft", "energy_above_hull_meV_per_atom": 45, "magnetic_order": "none"}, "notes_on_the_results": {"notes": ["Every transition is moved up by 0.71 eV, which makes the least direct gap 3.09 eV, as in HSE06. The band gap in HSE06 is 2.93 eV, and without phonons nothing is absorbed between the two.", "The transition across r²SCAN's least direct gap, at Γ, is forbidden or nearly so: its Kane energy 2|p|²/m is under 0.01 eV. The first transition at that point whose mean Kane energy is 1 eV or more lies 1.26 eV higher.", "Some polarisation reaches 1 per μm at 3.09 eV, and at 3.24 eV all of them do, a spread of 0.14 eV. By axis, it is first reached at 3.09 eV across c and 3.24 eV along c.", "Up to 10 eV, the mean ε₂, smoothed by 0.1 eV, has peaks of 0.42 at 3.2 eV, 2.3 at 4.3 eV, 2.0 at 5.1 eV and 7.8 at 6.8 eV.", "Sunlight (AM1.5G) offers 2.3 mA/cm² above the band gap of 2.93 eV, of which a film 500 nm thick on a mirror, with no reflection at its front, absorbs 0.7 by direct transitions. With only the radiative loss of a perfect absorber with that gap, a film's efficiency would be 1.6%."]}, "run_times": {"this_property": ["HSE06 single point with band energies (20 atoms, 32 k-points, bands at 1 k-point): 26 s on 16 vCPUs (AMD EPYC).", "r²SCAN single point with independent-particle optics (20 atoms, 54 k-points, 227 bands, k·p interpolation between the k-points): 1.9 min on 4 vCPUs (Intel Xeon).", "r²SCAN single point with independent-particle optics (20 atoms, 54 k-points, 1 k-point for the optics, 103 empty bands): 45 s on 4 vCPUs (Intel Xeon).", "Together these used 18 vCPU-minutes."]}}